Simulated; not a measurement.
{"material": "amorphous Ca₂Ga₂O₅ on 4H-SiC", "family": "amorphous insulators on GaN and silicon carbide", "design": {"channel": "4H-SiC", "host": "Ca", "guest": "Ga", "share": 0.5, "nitrogen": 0}, "what": "one cell of amorphous Ca₂Ga₂O₅", "formula": "Ca26Ga26O65", "method": "Quenched from the melt with the learned potential PET-MAD, which also gave the vibrations, and relaxed with its cell in r²SCAN (our DFT code). The gap with vibrations is from one snapshot, so its difference from the gap at rest is noisy. A gap is at Γ. It passes over one filled level for every 20 anions, and up to as many empty ones that are spread over fewer than ten atoms. The optical permittivity is from r²SCAN in VASP.", "check_against_measurements": {"summary": "Barriers for holes were compared with 18 photoemission values from three groups, mostly of simple oxides on GaN. A change of insulator within one group's values was 0.63 eV off, against 1.03 eV for predicting no change, but among the metal oxides alone it was hardly better than predicting no change. Barriers for electrons failed the same check (1.6 eV off, no better than no change), and oxynitrides, the interface's own dipole and the other properties are unchecked.", "properties": {"barrier for holes": {"bar": "missed, with an error in a change of 0.63 eV, where 0.5 was allowed and predicting no change gives 1.03", "least_change_taken_as_resolved": "0.65 eV"}}, "failed": {"barrier for electrons": "an error in a change of 1.63 eV, against a bar of 0.50 and 1.60 for predicting no change"}}, "known_limit": "Against 12 measured cases on GaN and SiC, ten of this method's conduction edges were within about 0.8 eV, as often high as low. MgO's was about 3 eV too low, and that of an oxide of Al and Ti 1.5 eV too high. So a change in the barrier for electrons between insulators was no better than predicting none.", "caveats": ["By our own rule, a cell is partly crystallised if its cations' strongest Bragg peak is over half a perfect crystal's. Glassy ones have 0.15 to 0.4 of it, and some lie between.", "The hybrid's gaps of these glasses can miss those of real films by about 2 eV either way. Silica's is 9.9 eV against a measured 8.9 (Afanas'ev and Stesmans, 2000), and MgO's barriers on GaN are 2.3 eV for holes and 0.1 for electrons, against a measured 1.2 and 2.8 (Supardan and colleagues, 2019)."], "quench_ps": 14.4, "partly_crystallised": false, "density_g_cm3": 3.896, "optical_permittivity_zz": 3.2, "gap_ev": {"r2scan": 3.251, "hse06": 4.306, "dielectric_dependent_pbe0": 5.635, "dielectric_dependent_pbe0_with_vibrations": 5.51}, "cations": {"Ca": {"anions_around": 5.577, "median_bond_angstrom": 2.366}, "Ga": {"anions_around": 4.038, "median_bond_angstrom": 1.856}}, "largest_force_left_ev_angstrom": 0.02, "structure_from_learned_potential": {"lattice_angstrom": [[11.891, 0.0, 0.0], [0.0, 11.891, 0.0], [0.0, 0.0, 11.891]], "sites_fractional": [["O", 0.7983, 0.3383, 0.9441], ["Ca", 0.0166, 0.9825, 0.497], ["Ga", 0.3425, 0.89, 0.8459], ["O", 0.4922, 0.916, 0.7876], ["Ca", 0.8651, 0.9444, 0.9042], ["O", 0.0729, 0.6738, 0.6283], ["Ga", 0.2306, 0.0683, 0.7064], ["Ga", 0.8114, 0.3823, 0.5494], ["Ga", 0.7207, 0.3461, 0.3119], ["Ga", 0.5037, 0.0697, 0.2276], ["O", 0.9192, 0.6668, 0.2144], ["Ca", 0.5545, 0.8248, 0.3477], ["O", 0.4796, 0.3978, 0.6806], ["Ga", 0.8686, 0.7714, 0.3216], ["O", 0.9817, 0.8827, 0.3196], ["O", 0.3154, 0.6838, 0.4831], ["Ca", 0.5322, 0.5482, 0.2519], ["Ca", 0.1233, 0.1643, 0.9125], ["O", 0.7559, 0.1056, 0.0205], ["Ga", 0.7316, 0.5856, 0.4274], ["O", 0.1125, 0.983, 0.6561], ["O", 0.4237, 0.5203, 0.895], ["O", 0.9544, 0.1589, 0.4969], ["O", 0.9603, 0.4016, 0.5052], ["O", 0.7672, 0.2904, 0.1748], ["Ga", 0.7284, 0.9559, 0.6645], ["O", 0.8039, 0.3116, 0.6875], ["O", 0.1076, 0.6872, 0.3892], ["Ga", 0.8311, 0.4093, 0.8074], ["O", 0.1783, 0.2644, 0.4304], ["O", 0.4059, 0.1913, 0.253], ["Ga", 0.7599, 0.1333, 0.1732], ["O", 0.9241, 0.8725, 0.0744], ["O", 0.1935, 0.784, 0.1949], ["O", 0.6385, 0.738, 0.9323], ["O", 0.1891, 0.9416, 0.4136], ["Ga", 0.3703, 0.4007, 0.9735], ["Ca", 0.5844, 0.0535, 0.9251], ["Ga", 0.1932, 0.4255, 0.1405], ["O", 0.7331, 0.8237, 0.2738], ["Ga", 0.1204, 0.4162, 0.8969], ["Ga", 0.0206, 0.275, 0.4247], ["Ca", 0.9759, 0.1935, 0.6888], ["Ca", 0.4871, 0.6625, 0.5568], ["O", 0.3528, 0.0421, 0.6108], ["Ca", 0.9067, 0.4155, 0.103], ["Ca", 0.5805, 0.2587, 0.5941], ["Ga", 0.2269, 0.4067, 0.393], ["O", 0.6789, 0.8042, 0.6687], ["O", 0.7861, 0.4856, 0.3197], ["O", 0.84, 0.9583, 0.5619], ["O", 0.6284, 0.5511, 0.0792], ["Ca", 0.3408, 0.1803, 0.0763], ["O", 0.2733, 0.8056, 0.7367], ["O", 0.3545, 0.7938, 0.9645], ["Ca", 0.0841, 0.8206, 0.7479], ["Ca", 0.2872, 0.6355, 0.2891], ["O", 0.998, 0.3551, 0.8187], ["O", 0.8498, 0.6084, 0.9864], ["O", 0.3299, 0.4913, 0.0989], ["O", 0.1982, 0.4801, 0.7788], ["Ca", 0.2929, 0.3529, 0.6556], ["Ca", 0.3539, 0.8757, 0.145], ["O", 0.428, 0.963, 0.3064], ["Ca", 0.9787, 0.5435, 0.352], ["Ca", 0.0559, 0.7071, 0.0874], ["O", 0.0959, 0.0574, 0.157], ["O", 0.716, 0.993, 0.8118], ["O", 0.6472, 0.0985, 0.2729], ["O", 0.7283, 0.2835, 0.4552], ["Ga", 0.1748, 0.6361, 0.5205], ["O", 0.5053, 0.6557, 0.7429], ["Ga", 0.5265, 0.5035, 0.7774], ["O", 0.2683, 0.0287, 0.859], ["Ca", 0.7778, 0.0884, 0.4316], ["Ca", 0.6309, 0.3583, 0.0522], ["O", 0.3705, 0.4458, 0.3469], ["Ga", 0.587, 0.7814, 0.789], ["Ga", 0.4512, 0.3105, 0.3433], ["O", 0.8545, 0.6818, 0.4468], ["O", 0.0863, 0.6871, 0.8997], ["Ca", 0.0463, 0.4856, 0.6655], ["O", 0.0838, 0.4794, 0.0393], ["Ca", 0.2887, 0.8604, 0.5523], ["Ca", 0.8364, 0.6984, 0.637], ["O", 0.9884, 0.2452, 0.0458], ["Ca", 0.7757, 0.7483, 0.1092], ["O", 0.4469, 0.7158, 0.2082], ["Ca", 0.4669, 0.6583, 0.0271], ["O", 0.472, 0.2866, 0.993], ["O", 0.2391, 0.3181, 0.9429], ["O", 0.6714, 0.4861, 0.8378], ["O", 0.174, 0.2102, 0.7202], ["Ga", 0.0584, 0.2069, 0.1813], ["O", 0.1533, 0.4887, 0.2785], ["O", 0.7372, 0.5167, 0.5655], ["Ga", 0.939, 0.6562, 0.8652], ["O", 0.9858, 0.3077, 0.2772], ["O", 0.8895, 0.5495, 0.7607], ["O", 0.9002, 0.79, 0.7975], ["O", 0.1928, 0.4786, 0.529], ["Ga", 0.1318, 0.8291, 0.3277], ["O", 0.4706, 0.0322, 0.0782], ["O", 0.5926, 0.6401, 0.4026], ["Ca", 0.2703, 0.6439, 0.8372], ["O", 0.4789, 0.8509, 0.5339], ["O", 0.9478, 0.1093, 0.8577], ["Ca", 0.314, 0.1019, 0.4096], ["O", 0.1983, 0.2739, 0.165], ["Ga", 0.4926, 0.9702, 0.6274], ["O", 0.4357, 0.2465, 0.4809], ["Ga", 0.8696, 0.1997, 0.9558], ["O", 0.6169, 0.0586, 0.6013], ["Ga", 0.6992, 0.5915, 0.9461], ["Ga", 0.9691, 0.9714, 0.1837], ["O", 0.5743, 0.3656, 0.2673], ["O", 0.8777, 0.0767, 0.2511]]}, "structure_after_r2scan": {"lattice_angstrom": [[11.876, 0.075, 0.324], [0.075, 11.6, -0.25], [0.324, -0.25, 12.064]], "sites_fractional": [["O", 0.7942, 0.3462, 0.9438], ["Ca", 0.0196, 0.9719, 0.5086], ["Ga", 0.3415, 0.8882, 0.8493], ["O", 0.4913, 0.9215, 0.7926], ["Ca", 0.8496, 0.9505, 0.9107], ["O", 0.0658, 0.6852, 0.6266], ["Ga", 0.2312, 0.0759, 0.7155], ["Ga", 0.8117, 0.3826, 0.5557], ["Ga", 0.7263, 0.3467, 0.3172], ["Ga", 0.5066, 0.069, 0.2286], ["O", 0.9204, 0.6561, 0.2086], ["Ca", 0.5533, 0.828, 0.3582], ["O", 0.4827, 0.4029, 0.6681], ["Ga", 0.8714, 0.7666, 0.3213], ["O", 0.9815, 0.8846, 0.3136], ["O", 0.3086, 0.6899, 0.4756], ["Ca", 0.5479, 0.5525, 0.2562], ["Ca", 0.1198, 0.1479, 0.9529], ["O", 0.7497, 0.1121, 0.0223], ["Ga", 0.7288, 0.591, 0.4386], ["O", 0.1192, 0.9841, 0.6586], ["O", 0.4288, 0.5114, 0.8911], ["O", 0.9591, 0.1523, 0.5025], ["O", 0.9612, 0.4065, 0.5104], ["O", 0.7711, 0.2963, 0.175], ["Ga", 0.7286, 0.963, 0.6677], ["O", 0.8112, 0.309, 0.6874], ["O", 0.1004, 0.6868, 0.3858], ["Ga", 0.8324, 0.4119, 0.8061], ["O", 0.1797, 0.2616, 0.422], ["O", 0.4045, 0.1943, 0.2555], ["Ga", 0.7609, 0.1364, 0.1731], ["O", 0.919, 0.8665, 0.0711], ["O", 0.1966, 0.7783, 0.1907], ["O", 0.6316, 0.7369, 0.9311], ["O", 0.1901, 0.9392, 0.4127], ["Ga", 0.3762, 0.3862, 0.9607], ["Ca", 0.5753, 0.0759, 0.9231], ["Ga", 0.1897, 0.4179, 0.1289], ["O", 0.7362, 0.8242, 0.2828], ["Ga", 0.127, 0.4092, 0.887], ["Ga", 0.0217, 0.2715, 0.4321], ["Ca", 0.9851, 0.1895, 0.6994], ["Ca", 0.4699, 0.6546, 0.5591], ["O", 0.3575, 0.0479, 0.6189], ["Ca", 0.8979, 0.4397, 0.0933], ["Ca", 0.5776, 0.2532, 0.5841], ["Ga", 0.2236, 0.4064, 0.3837], ["O", 0.6834, 0.8084, 0.6779], ["O", 0.7808, 0.4927, 0.3207], ["O", 0.8402, 0.9509, 0.5601], ["O", 0.631, 0.5474, 0.0767], ["Ca", 0.3435, 0.179, 0.0846], ["O", 0.2783, 0.8024, 0.7374], ["O", 0.3535, 0.7909, 0.9642], ["Ca", 0.0881, 0.8269, 0.7586], ["Ca", 0.2894, 0.6296, 0.2841], ["O", 0.9967, 0.3612, 0.8195], ["O", 0.8468, 0.6082, 0.9818], ["O", 0.334, 0.4739, 0.0939], ["O", 0.2046, 0.4771, 0.7712], ["Ca", 0.2994, 0.3506, 0.6351], ["Ca", 0.3594, 0.8727, 0.1491], ["O", 0.4292, 0.9641, 0.3095], ["Ca", 0.976, 0.5326, 0.3499], ["Ca", 0.0621, 0.6993, 0.0815], ["O", 0.0886, 0.0559, 0.1345], ["O", 0.718, 0.0188, 0.8096], ["O", 0.6485, 0.0968, 0.2734], ["O", 0.734, 0.2821, 0.4556], ["Ga", 0.1666, 0.6424, 0.5133], ["O", 0.4997, 0.6571, 0.7421], ["Ga", 0.5332, 0.5034, 0.7694], ["O", 0.2603, 0.0281, 0.8625], ["Ca", 0.789, 0.0799, 0.4288], ["Ca", 0.6298, 0.349, 0.0603], ["O", 0.3695, 0.4512, 0.345], ["Ga", 0.584, 0.7803, 0.7921], ["Ga", 0.4514, 0.3145, 0.3471], ["O", 0.8551, 0.6841, 0.447], ["O", 0.0862, 0.6856, 0.8944], ["Ca", 0.0518, 0.4876, 0.6664], ["O", 0.0884, 0.4825, 0.033], ["Ca", 0.2853, 0.8672, 0.5564], ["Ca", 0.8476, 0.7068, 0.6373], ["O", 0.9758, 0.2548, 0.0541], ["Ca", 0.7747, 0.7454, 0.1151], ["O", 0.4507, 0.7117, 0.209], ["Ca", 0.4632, 0.6482, 0.0288], ["O", 0.48, 0.2684, 0.9799], ["O", 0.2418, 0.3101, 0.9359], ["O", 0.6736, 0.4877, 0.8285], ["O", 0.1768, 0.2207, 0.7099], ["Ga", 0.0367, 0.2066, 0.1847], ["O", 0.154, 0.4826, 0.2714], ["O", 0.7339, 0.5204, 0.5707], ["Ga", 0.9387, 0.6607, 0.8631], ["O", 0.978, 0.3086, 0.2939], ["O", 0.889, 0.5543, 0.7571], ["O", 0.9014, 0.7976, 0.8026], ["O", 0.1896, 0.4824, 0.5213], ["Ga", 0.1315, 0.8276, 0.3242], ["O", 0.4735, 0.029, 0.0824], ["O", 0.5897, 0.6426, 0.4119], ["Ca", 0.2786, 0.6401, 0.8345], ["O", 0.4777, 0.8466, 0.5396], ["O", 0.9555, 0.1067, 0.8682], ["Ca", 0.3123, 0.1026, 0.4146], ["O", 0.1819, 0.2627, 0.1496], ["Ga", 0.4929, 0.9682, 0.6351], ["O", 0.4281, 0.2532, 0.4824], ["Ga", 0.8673, 0.2066, 0.959], ["O", 0.6163, 0.057, 0.6015], ["Ga", 0.6979, 0.5906, 0.9421], ["Ga", 0.9694, 0.9651, 0.1778], ["O", 0.5794, 0.3636, 0.2749], ["O", 0.8833, 0.0861, 0.2432]]}, "run_times": ["r²SCAN and HSE06 on the channel's crystal in our DFT code (8 atoms): 8 s on 16 vCPUs (Intel Xeon).", "melt, quench and vibrations of the glass with PET-MAD, 6 runs (117 atoms): 2,626 to 3,286 s each on 4 vCPUs (AMD EPYC).", "r²SCAN relaxation of the glass in our DFT code, 6 runs (117 atoms): 103 to 549 s each on 16 vCPUs (AMD EPYC, Intel Xeon).", "levels of the glass in our DFT code, once with HSE06 and twice with dielectric-dependent PBE0, 6 runs (117 atoms): 407 to 944 s each on 16 vCPUs (AMD EPYC, Intel Xeon).", "melt and quench of the insulator on the channel with PET-MAD, 10 runs (288 atoms): 777 to 1,536 s each on 16 vCPUs (AMD EPYC, Intel Xeon).", "r²SCAN relaxation of the stack in our DFT code, 10 runs (384 atoms): 217 to 738 s each on 16 vCPUs (AMD EPYC, Intel Xeon)."]}